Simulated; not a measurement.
{"formula": "Ba2MoO5", "space_group": "P1", "property": "piezoelectric response", "method": {"name": "r²SCAN, from the Berry phases and stresses of strained cells, the Born charges and the vibrations at Γ, at 0 K", "program": "dft", "known_error": "In our tests of r²SCAN on three crystals like wurtzite, d₃₃ was 2 to 20% from the measured one, and a soft crystal's coefficients, or those whose electrons' and atoms' parts largely cancel, can be much further off."}, "notes": ["The coefficients are the independent ones of one domain, in Voigt's notation, with x along a and y in the plane of a and b. e is for a held strain, and d for a free crystal. Both change sign in the inverted crystal.", "The remaining notes are on the crystal's structure and ground state.", "The gap in r²SCAN is typically 20 to 30% too narrow, by our tests."], "caution": "The crystal's structure or ground state is in some doubt; see the notes after the results.", "values": {"largest_longitudinal_e_C_per_m2": 0.27, "largest_longitudinal_d_pC_per_N": 6.8, "largest_shear_d_pC_per_N": 8.0, "size_of_hydrostatic_d_pC_per_N": 2.3, "largest_longitudinal_g_mV_m_per_N": 80.6, "largest_thickness_coupling_k2_percent": 1.4, "largest_shear_thickness_coupling_k2_percent": 0.9, "largest_clamped_film_e31f_C_per_m2": 0.15, "largest_harvesting_figure_GPa": 0.28, "e_C_per_m2": {"e11": -0.27, "e12": -0.01, "e13": -0.01, "e14": 0.01, "e15": 0.0, "e16": 0.0, "e21": 0.0, "e22": 0.0, "e23": 0.0, "e24": 0.0, "e25": 0.04, "e26": -0.09, "e31": 0.0, "e32": 0.0, "e33": -0.01, "e34": 0.0, "e35": 0.0, "e36": 0.04}, "d_pC_per_N": {"d11": -6.8, "d12": 3.9, "d13": 0.6, "d14": 0.5, "d15": 0.1, "d16": 0.1, "d21": 0.1, "d22": 0.0, "d23": -0.1, "d24": 0.1, "d25": 2.2, "d26": -2.5, "d31": -0.1, "d32": 0.1, "d33": 0.0, "d34": 0.0, "d35": -0.1, "d36": 1.0}}, "structure": {"cell": {"a": 4.436, "b": 11.704, "c": 11.982, "alpha": 90, "beta": 90.26, "gamma": 90.21}, "sites": [["Ba", "1a", 0, 0, 0], ["Ba", "1a", 0.0018, 0.0304, 0.3561], ["Ba", "1a", 0.0064, 0.53, 0.2794], ["Ba", "1a", 0.0198, 0.5007, 0.6353], ["Ba", "1a", 0.5083, 0.2306, 0.1346], ["Ba", "1a", 0.5209, 0.7013, 0.8562], ["Ba", "1a", 0.5223, 0.2012, 0.779], ["Ba", "1a", 0.5331, 0.7308, 0.5002], ["Mo", "1a", 0.1089, 0.929, 0.695], ["Mo", "1a", 0.4198, 0.8022, 0.1953], ["Mo", "1a", 0.4245, 0.3026, 0.4403], ["Mo", "1a", 0.9354, 0.4287, 0.9403], ["O", "1a", 0.0115, 0.8873, 0.5569], ["O", "1a", 0.0146, 0.8332, 0.8061], ["O", "1a", 0.0149, 0.1179, 0.1749], ["O", "1a", 0.021, 0.5733, 0.9057], ["O", "1a", 0.0226, 0.0733, 0.7291], ["O", "1a", 0.0281, 0.618, 0.4603], ["O", "1a", 0.0247, 0.8067, 0.1957], ["O", "1a", 0.0287, 0.3331, 0.8292], ["O", "1a", 0.0295, 0.3083, 0.4399], ["O", "1a", 0.0326, 0.3876, 0.0785], ["O", "1a", 0.504, 0.9239, 0.696], ["O", "1a", 0.5073, 0.1579, 0.4064], ["O", "1a", 0.5111, 0.1128, 0.9597], ["O", "1a", 0.508, 0.658, 0.2298], ["O", "1a", 0.5139, 0.8979, 0.3067], ["O", "1a", 0.5174, 0.3976, 0.3284], ["O", "1a", 0.5162, 0.8441, 0.0575], ["O", "1a", 0.5225, 0.6134, 0.6753], ["O", "1a", 0.5251, 0.3447, 0.578], ["O", "1a", 0.5402, 0.4228, 0.9394]], "relaxed_in": "r²SCAN", "starting_structure": "a calculated one from the Alexandria database"}, "ground_state": {"method": "r²SCAN", "program": "dft", "energy_above_hull_meV_per_atom": 77, "magnetic_order": "none"}, "notes_on_the_results": {"notes": ["Elastic constants, with the atoms free and no field: C₁₁ = 63.5, C₁₂ = 37.6, C₁₃ = 27.7, C₂₂ = 58.0, C₂₃ = 35.8, C₃₃ = 62.7, C₄₄ = 23.7, C₅₅ = 17.8 and C₆₆ = 36.6 GPa, among others.", "The longitudinal e is largest in size along a, at −0.27 C/m². Of that, +0.11 comes from the electrons with the atoms held, and −0.38 from the atoms' shifts, to which the vibration at 810 cm⁻¹ (85% O and 15% Mo, by kinetic energy) gives −0.30.", "A plate's most nearly longitudinal thickness vibration has a coupling k² of up to 1.4%, with the plate's normal along a. Along it, the static permittivity with the cell held is 9.4, and the stiffness against stretching is 63 GPa. A shear thickness vibration's k² is up to 0.9%, with the normal along (x, y, z) = (0.85, 0.48, 0.21). Its motion is along (x, y, z) = (−0.62, 0.69, 0.38), with an e of 0.11 C/m² in size and a stiffness at zero field of 16.7 GPa. The static permittivity along that normal is 9.5.", "In a film that its substrate holds in the plane, the transverse coefficient e₃₁,f, which is the charge on its faces for a stretch in the plane, is up to 0.15 C/m² in size, with the film's normal along a. With that normal, e₃₁,f is +0.15 C/m² for a stretch along (x, y, z) = (0.00, 0.97, 0.23), against +0.10 for one across that. Of the +0.15, −0.14 comes from the electrons with the atoms held, and +0.29 from the atoms' shifts, which follow the vibration at 810 cm⁻¹ (85% O and 15% Mo, by kinetic energy). The harvesting figure e₃₁,f²/ε is up to 0.28 GPa, with the normal along a, where the film's relative permittivity is 9.5.", "In size, the largest longitudinal d is 6.8 pC/N, along a. The largest voltage coefficient g of a plate with electrodes on its faces, which is d over the free crystal's permittivity, both along its normal, is 80.6 mV m/N, along a. The largest shear coefficient of any cut is 8.0 pC/N in size, with the field along (x, y, z) = (0.80, 0.60, 0.09), and the shear in a plane that contains the field. The hydrostatic coefficient, which is the polarisation that an equal pressure on all sides gives, is 2.3 pC/N in size.", "The remaining notes are on the crystal's structure and ground state.", "The crystal lies 77 meV per atom above another structure of this formula, one built by analogy with a form of Ba₂IrO₅, in space group Pna2_1."]}, "run_times": {"this_property": ["r²SCAN DFPT Γ-point phonons, permittivity and Born charges with their ground state (32 atoms, 24 k-points, further k-points of its own for the field's response): 2.5 min on 16 vCPUs (AMD EPYC 9R45).", "r²SCAN single point with Berry-phase polarisation, 13 runs (32 atoms, 54 k-points): 15 to 86 s each on 16 vCPUs, summing to 8.8 min.", "Together these used 3.0 vCPU-hours."]}}